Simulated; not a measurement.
{"formula": "SrYMg4", "space_group": "F-43m", "property": "Bader charges", "method": {"name": "r²SCAN, with Bader's analysis of the density", "program": "our DFT code", "known_error": "In our tests on over 100 crystals, our DFT code's and VASP's mean charges of an element differed by 0.01 e in the median, and by about 0.3 e at most, in perchlorates, where our DFT code's match a calculation with all the electrons."}, "notes": ["A Bader charge is not an oxidation state: in a salt it's usually smaller, and in an alloy it also counts how the atoms share the space.", "Our own script averages the atoms' charges, and gives any maximum of the density on a bond between two like atoms of a non-metal or metalloid to those atoms.", "Electrons between the atoms, as in an electride, count as an atom's unless the density has a maximum there."], "structure": {"cell": {"a": 8.796}, "sites": [["Sr", "4a", 0, 0, 0], ["Y", "4c", 0.25, 0.25, 0.25], ["Mg", "16e", 0.6239, 0.6239, 0.6239]], "relaxed_in": "r²SCAN", "starting_structure": "a calculated one from the Alexandria database"}, "values": {"mean_charges_e": {"Sr": 1.17, "Y": 1.0, "Mg": -0.54}, "mean_basin_volumes_Å3": {"Sr": 22.7, "Y": 27.3, "Mg": 30.0}}, "ground_state": {"method": "r²SCAN", "program": "our DFT code", "energy_above_hull_meV_per_atom": 31, "magnetic_order": "none"}, "run_times": {"this_property": ["Our DFT code, r²SCAN single point with Bader charges (6 atoms, 8×8×8 k-mesh): 11 s on 4 vCPUs (AMD EPYC)."]}}